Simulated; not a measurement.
{"formula": "La2NiGa6", "space_group": "Fm-3m", "property": "relaxed structure and formation energy", "method": {"name": "r²SCAN", "program": "dft", "known_error": "On alloys and other crystals with few anions or none in our tests, it missed measured formation enthalpies by 0.05 eV per atom and volumes by 1.5% on average. Its competing phases and elements may have used any of our builds. Put on one zero, their energies agreed within 0.13 meV per atom in nine of ten, but about one magnetic run in fifty ended in another state."}, "notes": ["A learned potential took the relaxation's first steps, and DFT finished it. No distortion of lower symmetry was looked for, except any that an order of spins or orbitals brings, so the crystal may be unstable against one.", "The hull is built from a list of measured and predicted phases of these elements, in the same method. Most of those were relaxed by a learned potential and then loosely by DFT, which in a few left the potential's cell as it was.", "In our tests the cohesive energies of 22 transition metals missed by 0.4 eV per atom on average, and a compound carries its elements' errors in proportion.", "The states at the Fermi level are averaged over about 0.1 eV.", "The formation energy is relative to double hcp La, ferromagnetic fcc Ni and α-Ga.", "Our list of phases has no other structure of this formula, so none was compared."], "values": {"formation_energy_eV_per_atom": -0.611, "energy_above_hull_meV_per_atom": 75, "cohesive_energy_eV_per_atom": 3.89, "band_gap_eV": 0.0, "states_at_fermi_level_per_eV_per_atom": 0.34, "unenhanced_sommerfeld_coefficient_mJ_per_K2_per_mol_of_atoms": 0.8, "density_g_per_cm3": 7.09, "volume_Å3_per_atom": 19.64, "magnetic_order": "none", "dimensions_of_bonding": 3, "is_polar": false, "nearest_neighbours_Å": {"Ni–Ga": 2.51, "La–Ga": 3.16}, "neighbours": {"La": "12 Ga at 3.16 Å [cuboctahedron]", "Ni": "6 Ga at 2.51 Å [octahedron]", "Ga": "1 Ni at 2.51 Å, 4 Ga at 2.76 Å and 4 La at 3.16 Å"}, "shortest_distances_of_other_pairs_Å": {"La–Ni": 3.86}, "lowest_mixture_of_other_formulas": [{"formula": "LaGa2", "space_group": "P6/mmm", "share_of_atoms": 0.444, "formation_energy_eV_per_atom": -0.819, "structure_is_from": "the Materials Project"}, {"formula": "La2NiGa7", "space_group": "I4_1md", "share_of_atoms": 0.37, "formation_energy_eV_per_atom": -0.656, "structure_is_by_analogy": true}, {"formula": "Ni2Ga3", "space_group": "P-3m1", "share_of_atoms": 0.185, "formation_energy_eV_per_atom": -0.426, "structure_is_from": "the Materials Project"}], "energy_above_that_mixture_meV_per_atom": 75}, "structure": {"cell": {"a": 8.909}, "sites": [["La", "8c", 0.25, 0.25, 0.25], ["Ni", "4a", 0, 0, 0], ["Ga", "24e", 0.2812, 0, 0]], "relaxed_in": "r²SCAN", "before_relaxation": {"source": "a guess, made by putting other elements into a known structure and scaling its cell", "space_group": "Fm-3m", "cell": {"a": 8.92}, "sites": [["La", "8c", 0.25, 0.25, 0.25], ["Ni", "4a", 0, 0, 0], ["Ga", "24e", 0.278, 0, 0]]}}, "notes_on_the_results": {"notes": ["No lower state came from starting with parallel or opposed spins."]}, "run_times": {"relaxation_and_ground_state": ["The learned potential PET-OMat, first guess at the structure, which DFT may not use (9 atoms): 10 s on 4 vCPUs (AMD EPYC).", "r²SCAN single point, 7 runs: from 5 s (9 atoms, 6×6×6 k-mesh, light settings) to 23 s (18 atoms, 108 k-points, spin-polarised, light settings) on 4 vCPUs (AMD EPYC), summing to 74 s.", "r²SCAN single point (18 atoms, 108 k-points, spin-polarised, light settings): 8 s on 16 vCPUs (AMD EPYC).", "r²SCAN relaxation (9 atoms, 6×6×6 k-mesh, 5 steps): 11 s on 4 vCPUs (AMD EPYC).", "r²SCAN single point with band energies (9 atoms, 7×7×7 k-mesh, bands at 68 k-points): 14 s on 4 vCPUs (AMD EPYC).", "Together these used 9.4 vCPU-minutes."]}}